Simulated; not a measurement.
{"formula": "Mn", "space_group": "P4_132", "property": "dilute substitutional solute", "of": {"solute": "Si"}, "method": {"name": "r²SCAN supercell, relaxed in a fixed cell and corrected for its strain", "program": "dft", "known_error": "In pure non-magnetic metals, plain r²SCAN missed 22 measured heats of solution by 0.13 eV on average and up to 0.5, 32 changes of volume by 0.6 Å³ and up to 3.8, with transition metals' the worst, and 18 bindings with a vacancy by 0.07 eV and up to 0.2, and all three heats at saturation were 0.3 to 0.7 eV too high; no magnet was checked in this functional."}, "notes": ["An element's sites are numbered in the order in which the structure lists them.", "The remaining notes are on the crystal's structure and ground state.", "A real form can lie above another if it is made at high pressure or temperature. DFT can also misrank two forms, as r²SCAN puts rutile above anatase, and hcp Co above bcc.", "r²SCAN can give a metal moments that are too large, or that the real one lacks, and can choose the wrong order.", "r²SCAN's large moments on Mn made several metals' volumes over 5% too large in our tests."], "caution": "The crystal's structure or ground state is in some doubt; see the notes after the results.", "values": {"replaces": "Mn", "site": ["Mn", "12d", 0.125, 0.1975, 0.4475], "heat_of_solution_from_its_element_eV": -0.75, "the_same_with_the_replaced_atom_put_in_its_reference_form_eV": -0.77, "heat_of_solution_at_saturation_eV": null, "change_of_volume_Å3_per_solute_atom": -8.9}, "structure": {"cell": {"a": 6.586}, "sites": [["Mn", "8c", 0.0594, 0.0594, 0.0594], ["Mn", "12d", 0.125, 0.1975, 0.4475]], "relaxed_in": "r²SCAN", "starting_structure": "a measured one from the Crystallography Open Database"}, "ground_state": {"method": "r²SCAN", "program": "dft", "energy_above_hull_meV_per_atom": 21, "magnetic_order": "antiferromagnetic"}, "notes_on_the_results": {"notes": ["One atom of Si took the place of one of Mn in an antiferromagnetic supercell of 60 atoms that repeats every 9.3 Å, and the atoms were relaxed in the fixed cell. Each of three unlike sites was calculated.", "Its heat of solution on Mn2 is −0.75 eV, counted from Si (space group Fd-3m), so dissolving it gives off heat. The heat would be −0.73 eV on Mn1 and −0.33 eV on Mn2. At saturation the heat on Mn2 is 0.38 eV, with a chemical potential, counted from the element at 0 K, of −1.13 eV for Si, in equilibrium with elemental Mn and solid Mn₃Si from our own calculations. That heat depends on how stable solid Mn₃Si really is, for which only a predicted structure was used. The higher the heat at saturation, the less dissolves. The host lies 20 meV per atom above the reference form of its element. The replaced atom is counted as joining the host itself, but the solute's chemical potential at saturation is the one beside that form, so where a compound sets it, that heat is lower than it would be beside the host. The heat at saturation isn't settled for this form of the host, and is only for information.", "With the Si on Mn2, relaxing moves the nearest atoms: 12 Mn by 0.04 Å inwards on average. The Si ends 0.08 Å off the site, and as nearest neighbours has 12 Mn at 2.62 to 2.89 Å. By the cell's stress and the host's bulk modulus, each atom of Si would shrink the crystal by 8.9 Å³, or 62% of a mean atom's volume. For the fixed cell's strain, 0.01 eV has been taken off its energy there. For a large misfit, larger cells changed the heats by up to 0.2 eV in our three tests, and may change them by more. The Si itself has next to no moment. The cell has a net moment of 5.08 μB.", "On Mn1 the Si would change the volume by −5.5 Å³, and has 12 Mn at 2.41 to 2.78 Å. On Mn2 it would change the volume by −4.2 Å³, and has 12 Mn at 2.59 to 2.92 Å.", "No site between the atoms was calculated. Each cell was relaxed again after the Si had been pushed 0.3 Å off its place, so that no symmetry could hold it. That gained no more than 0.02 eV. A lower form may still have been missed. Zero-point motion and the entropy of vibrations are left out.", "The remaining notes are on the crystal's structure and ground state.", "Its volume ends 13% larger than in the measured structure from which it began, which is beyond the usual error.", "The crystal lies 21 meV per atom above another structure of this formula, in space group Im-3m.", "A non-collinear magnetic order, of which none was calculated, is likely to be lower.", "In its magnetic order, a distortion strains the crystal by up to 0.9% and shifts atoms by up to 0.04 Å, which is averaged out in the structure that is given."]}, "run_times": {"this_property": ["Choice of a supercell: 2 s on 16 vCPUs (AMD EPYC).", "r²SCAN single point (20 atoms, 540 k-points, spin-polarised): 2.2 min on 16 vCPUs (AMD EPYC).", "r²SCAN single point, 5 runs (spin-polarised): from 1.7 min (20 atoms, 540 k-points) to 15 min (60 atoms, 180 k-points) on 16 vCPUs (AMD EPYC), summing to 40 min.", "r²SCAN relaxation in a fixed cell, 9 runs (60 atoms, 18 k-points, spin-polarised): from 1.7 min (4 steps) to 6.3 min (9 steps) on 16 vCPUs (AMD EPYC), summing to 28 min.", "Together these used 19 vCPU-hours.", "Its runs, timed or not, include those on the perfect crystal, but not any shared ones behind its elements' energies and its competing phases."]}}